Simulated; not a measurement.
{"formula": "Ca2NiIrO6", "space_group": "C2/m", "property": "electric field gradients and quadrupole couplings", "method": {"name": "r²SCAN+U (U = 2.4 eV on Ni)", "program": "our DFT code", "known_error": "These runs use our DFT code's usual PAW data, as the ground state did."}, "notes": ["The gradients are for atoms at rest. Vzz is the tensor's principal value of largest size. A coupling is the size of eQVzz/h, for the isotope's tabulated quadrupole moment Q (Stone, IAEA, INDC(NDS)-0833, 2021). A site's number counts its element's sites in the structure's order.", "Spin–orbit coupling is left out, which can move the gradients at and beside Ir. In our tests it moved some heavy elements' by next to nothing, and Bi's in Bi₂Se₃ by over half.", "The gradient at Ir depends on how its open d shell is filled, which spin–orbit coupling, left out here, can change. In our tests on four salts of Fe with nearly degenerate d orbitals, the splittings were mostly 1.6 to 3 times too large.", "The remaining notes are on the crystal's structure and ground state.", "With spin–orbit coupling a gap in r²SCAN+U is usually too narrow, so it needn't be nearer the real one than the gap without.", "The magnetic orders were compared without spin–orbit coupling, which is strong on Ir, and can change which is lowest.", "r²SCAN+U can choose the wrong magnetic order, or give one to a crystal that really has none."], "caution": "Some of these results are doubtful; see the notes after them.", "values": {"sites": {"Ca": {"Vzz_1e21_V_per_m2": -2.84, "asymmetry": 0.43, "isotope": "43Ca", "quadrupole_coupling_size_MHz": 2.8, "highest_NQR_line_MHz": 0.589}, "Ni": {"Vzz_1e21_V_per_m2": 0.53, "asymmetry": 0.51, "isotope": "61Ni", "quadrupole_coupling_size_MHz": 2.07, "highest_NQR_line_MHz": 1.08}, "Ir": {"Vzz_1e21_V_per_m2": -2.51, "asymmetry": 0.94, "Vzz_axis": "at 26° to its shortest bond (to O)", "isotope": "191Ir", "quadrupole_coupling_size_MHz": 49.6, "highest_NQR_line_MHz": 28.2}, "O1": {"Vzz_1e21_V_per_m2": 9.25, "asymmetry": 0.2, "isotope": "17O", "quadrupole_coupling_size_MHz": 5.73, "highest_NQR_line_MHz": 1.7}, "O2": {"Vzz_1e21_V_per_m2": 9.24, "asymmetry": 0.04, "isotope": "17O", "quadrupole_coupling_size_MHz": 5.72, "highest_NQR_line_MHz": 1.71}}}, "structure": {"cell": {"a": 9.39, "b": 5.426, "c": 5.494, "beta": 125.26}, "sites": [["Ca", "4i", 0.2498, 0, 0.7338], ["Ni", "2a", 0, 0, 0], ["Ir", "2d", 0, 0.5, 0.5], ["O", "4i", 0.2593, 0, 0.1606], ["O", "8j", 0.0548, 0.254, 0.3132]], "relaxed_in": "r²SCAN+U (U = 2.4 eV on Ni)", "starting_structure": "a calculated one from the Alexandria database"}, "ground_state": {"method": "r²SCAN+U", "program": "our DFT code", "energy_above_hull_meV_per_atom": 26, "magnetic_order": "antiferromagnetic"}, "notes_on_the_results": {"notes": ["By Löwdin's projections in our DFT code, Ir's d orbitals hold 6.56 electrons, and dxy + dx²−y² − (dxz + dyz)/2 − dz² is −0.02, with z along the axis of Vzz. These counts move charge from anions to cations, so they compare only between sites with like neighbours, and to about 0.03 electron. A positive imbalance makes Vzz more positive, but uneven p orbitals, which aren't counted, often outweigh it.", "The gradient at Ir is less sure than the known error says.", "The gradient at Ni is less sure than the known error says. In our repeats of gradients over 0.3 × 10²¹ V/m² that passed our other checks, our DFT code's and VASP's sizes differed by over a quarter at 17 of 48 sites of Ni, against 4% of the sites of most other elements.", "The gradients are those of the magnetic state, whose order, uneven filling of the orbitals or slight distortion can give a site a gradient or an asymmetry that the structure's symmetry forbids. Where it makes a site's atoms differ, the largest is given. Vzz runs from −2.84 to −2.72 at Ca and from +8.34 to +9.25 at O1. An NQR line leaves out the hyperfine field of that order, which would split it.", "Where the asymmetry is near 1, Vzz's sign and axis say little.", "The remaining notes are on the crystal's structure and ground state.", "The crystal lies 26 meV per atom above another structure of this formula, one from the Materials Project in space group P2_1/c.", "In its magnetic order, a distortion shifts atoms by up to 0.03 Å, which is averaged out in the structure that is given.", "The crystal has moments on Ir, which has no U, and in our tests on such compounds the gap in r²SCAN+U was typically a third of HSE06's."]}, "run_times": {"this_property": ["Our DFT code, r²SCAN+U single point with electric field gradients (20 atoms, 192 k-points, spin-polarised): 4.6 min on 4 vCPUs (Intel Xeon).", "Our DFT code, r²SCAN+U single point (20 atoms, 192 k-points, spin-polarised): 41 s on 16 vCPUs (AMD EPYC).", "Together these used 29 vCPU-minutes."]}}